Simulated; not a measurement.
{"formula": "DyPtGa", "space_group": "Pnma", "property": "orbital make-up of the electronic states", "method": {"name": "r²SCAN, with Löwdin's projections of the states", "program": "our DFT code", "known_error": "In our tests on 61 crystals, our DFT code and VASP agreed within 0.05 eV on a centre and 1 point on a share nine times in ten, but another choice of orbitals often changes a share by 10 to 60% of itself, and typically moves a centre by 0.1 eV, or by 0.3 for an early metal's d and 0.7 for a metal's p."}, "notes": ["Our DFT code projects the states on free atoms' orbitals, made orthogonal by Löwdin's method, and our own script averages over energy, so counts and shares are approximate.", "A shell's centre is the mean energy of the middle 80% of its filled states, over all its element's atoms, and its marks are the means around their 10% and 90% points. Its count includes its share of the bonds, so a formally empty shell has one too.", "Energies are from the Fermi level, and states are counted down to −12 eV, or −17 for Dy 5d, Ga 4s and Ga 4p. A shell may have gaps between its marks, so its centre is a mean and needn't be a level. Weight in a distant band can pull a mark far out, and the centre too.", "Densities of states are of both spins, and are converged to about 5%, except beside narrow peaks and in dips. Those at the Fermi level are averaged over about 0.1 eV, so beside a steep edge they take in its tail.", "The rest of the states lies in shells that aren't named, such as most elements' outer s, or in no orbital, as between the atoms. Most metals' empty p shells aren't projected on, so their neighbours' counts and shares take in part of that weight.", "The d shell of Dy is wide enough to take in part of the neighbours' states, so its weight in the filled states and at the Fermi level can be too high.", "These states are calculated without spin–orbit coupling, which would split Pt 5d.", "The remaining notes are on the crystal's structure and ground state.", "Dy is calculated as trivalent, with its 4f electrons held in the core, so their moment and levels are left out. Its PAW file is pslibrary's, regenerated with an added f projector that was set by agreement with VASP.", "The ground state's values with spin–orbit coupling are our DFT code's without it, plus the changes that VASP finds in r²SCAN, since our DFT code can't add it with our PAW files that hold 4f electrons in the core."], "caution": "The crystal's structure or ground state is in some doubt; see the notes after the results.", "structure": {"cell": {"a": 6.883, "b": 4.413, "c": 7.612}, "sites": [["Dy", "4c", 0.014, 0.25, 0.2002], ["Pt", "4c", 0.2783, 0.25, 0.9043], ["Ga", "4c", 0.1749, 0.25, 0.577]], "relaxed_in": "r²SCAN", "starting_structure": "a calculated one from the Materials Project"}, "values": {"filled_shells": {"Dy 5d": {"electrons_per_atom": 2.1, "centre_eV": -2.89, "lower_mark_eV": -6.7, "upper_mark_eV": -0.4}, "Pt 5d": {"electrons_per_atom": 8.9, "centre_eV": -3.71, "lower_mark_eV": -4.9, "upper_mark_eV": -2.5}, "Ga 4s": {"electrons_per_atom": 1.2, "centre_eV": -6.84, "lower_mark_eV": -8.7, "upper_mark_eV": -2.0}, "Ga 4p": {"electrons_per_atom": 2.3, "centre_eV": -2.96, "lower_mark_eV": -5.9, "upper_mark_eV": -0.4}}, "states_at_the_fermi_level_per_eV_per_atom": 0.49, "mean_states_per_eV_per_atom_in_ranges_from_the_fermi_level": {"−1.5 to 0 eV": 0.49, "−0.3 to 0 eV": 0.49, "0 to 0.3 eV": 0.51, "0 to 1.5 eV": 0.43}, "shares_at_the_fermi_level_percent": {"Dy 5d": 37, "Ga 4p": 36, "Pt 5d": 14, "Ga 4s": 3, "the rest": 10}, "states_at_the_fermi_level_per_eV_per_atom_of_its_element": {"Dy 5d": 0.54, "Pt 5d": 0.2, "Ga 4s": 0.043, "Ga 4p": 0.54}}, "ground_state": {"method": "r²SCAN", "program": "our DFT code", "energy_above_hull_meV_per_atom": 0, "magnetic_order_without_4f_moments": "none"}, "notes_on_the_results": {"notes": ["Within 1.5 eV of the Fermi level the density of states, per eV and atom and averaged over about 0.1 eV, is highest (0.65) at −0.70 eV. It stays above half of that from −1.33 to +0.97 eV. Within 1.5 eV of the Fermi level it is lowest (0.25) at the lower end of that range.", "The remaining notes are on the crystal's structure and ground state.", "Learned potentials relaxed some other structures of this formula and put them higher, and DFT didn't calculate them, so one may still be lower."]}, "run_times": {"this_property": ["Our DFT code, r²SCAN single point with density of states (12 atoms, 200 k-points, 1,350-point k-mesh for the density of states): 41 s on 16 vCPUs (AMD EPYC)."]}}